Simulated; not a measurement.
{"formula": "LaPt5Si2", "space_group": "Immm", "property": "electric field gradients and quadrupole couplings", "method": {"name": "r²SCAN", "program": "dft", "known_error": "These runs use's own PAW data, which differ from the ground state's."}, "notes": ["The gradients are for atoms at rest. Vzz is the tensor's principal value of largest size. A coupling is the size of eQVzz/h, for the isotope's tabulated quadrupole moment Q (Stone, IAEA, INDC(NDS)-0833, 2021). A site's number counts its element's sites in the structure's order.", "Spin–orbit coupling is left out, which can move the gradients at and beside Pt. In our tests it moved some heavy elements' by next to nothing, and Bi's in Bi₂Se₃ by over half."], "caution": "Some of these results are doubtful; see the notes after them.", "structure": {"cell": {"a": 3.993, "b": 7.007, "c": 9.751}, "sites": [["La", "2a", 0, 0, 0], ["Pt", "2d", 0.5, 0, 0.5], ["Pt", "8l", 0, 0.1984, 0.3491], ["Si", "4j", 0.5, 0, 0.2562]], "relaxed_in": "r²SCAN", "starting_structure": "a calculated one from the Open Quantum Materials Database"}, "values": {"sites": {"La": {"Vzz_1e21_V_per_m2": 7.77, "asymmetry": 0.58, "isotope": "139La", "quadrupole_coupling_size_MHz": 38.7, "highest_NQR_line_MHz": 8.01}, "Pt1": {"Vzz_1e21_V_per_m2": -7.04, "asymmetry": 0.79, "Vzz_axis": "along c (towards a neighbouring Si)"}, "Pt2": {"Vzz_1e21_V_per_m2": -8.89, "asymmetry": 0.48, "Vzz_axis": "along b"}, "Si": {"Vzz_1e21_V_per_m2": 3.85, "asymmetry": 0.02}}}, "ground_state": {"method": "r²SCAN", "program": "dft", "energy_above_hull_meV_per_atom": 67, "magnetic_order": "none"}, "notes_on_the_results": {"notes": ["By Löwdin's projections in the DFT code, Pt1's d orbitals hold 8.99 electrons, and dxy + dx²−y² − (dxz + dyz)/2 − dz² is +0.13, with z along the axis of Vzz; Pt2's d orbitals hold 8.99 electrons, and dxy + dx²−y² − (dxz + dyz)/2 − dz² is +0.12, with z along the axis of Vzz. These counts move charge from anions to cations, so they compare only between sites with like neighbours, and to about 0.03 electron. A positive imbalance makes Vzz more positive, but uneven p orbitals, which aren't counted, often outweigh it.", "The gradient at Pt1 and Pt2 is what is left of large parts that cancel.", "At La and Si, a coarser mesh of k-points may change the gradient by up to a quarter, or by 0.04 × 10²¹ V/m² where it is small.", "We haven't compared a gradient at Pt1 and Pt2 with measurement, so the known error doesn't cover it."]}, "run_times": {"this_property": ["r²SCAN single point with electric field gradients (8 atoms, 3,600 k-points): 5.7 min on 4 vCPUs (Intel Xeon).", "r²SCAN single point with electric field gradients on a coarser k-mesh as a check (8 atoms, 1,536 k-points): 60 s on 4 vCPUs (Intel Xeon).", "r²SCAN single point (8 atoms, 640 k-points): 29 s on 4 vCPUs (AMD EPYC).", "Together these used 29 vCPU-minutes."]}}